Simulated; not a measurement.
{"formula": "BaCu(SeO3)2", "space_group": "C2/c", "property": "magnetic ground state among collinear orders", "method": {"name": "r²SCAN", "program": "dft", "known_error": "On insulators without a U in our tests, it told rightly whether a magnet has a net moment or is an antiferromagnet in 124 of 135, missed measured ordered moments by 0.4 μB on average, and gave an order to 9 of 22 that really have none."}, "notes": ["The moments are spins alone, and a site's is that within a sphere whose radius is about 0.4 of its atom's shortest bond.", "A label such as O1 counts that element's sites, in the structure's order."], "caution": "Some of these results are doubtful; see the notes after them.", "structure": {"cell": {"a": 8.155, "b": 5.153, "c": 15.821, "beta": 90.71}, "sites": [["Ba", "4e", 0, 0.0242, 0.25], ["Cu", "4a", 0, 0, 0], ["Se", "8f", 0.1401, 0.494, 0.4098], ["O", "8f", 0.0251, 0.288, 0.0794], ["O", "8f", 0.0423, 0.2114, 0.9033], ["O", "8f", 0.183, 0.4536, 0.3072]], "relaxed_in": "r²SCAN", "starting_structure": "a measured one from the Crystallography Open Database"}, "values": {"magnetic_order": "antiferromagnetic", "kind_of_order_is_decided_in_this_method": true, "net_moment_μB_per_formula_unit": 0.0, "site_moments_μB": {"Cu": [0.66, -0.66], "O1": [0.07, -0.07], "O2": [0.06, -0.06]}, "list_of_orders": [{"order": "spins opposed in half of the Cu–Cu pairs at 4.82 Å and half at 7.91 Å", "energy_meV_per_magnetic_atom": -8.4}, {"order": "the ground state's order (spins opposed in half of the Cu–Cu pairs at 4.82 Å and all at 7.91 Å)", "energy_meV_per_magnetic_atom": -8.3}, {"order": "spins opposed in half of the Cu–Cu pairs at 4.82 Å and none at 7.91 Å", "energy_meV_per_magnetic_atom": -8.3}, {"order": "spins opposed in all of the Cu–Cu pairs at 4.82 Å and all at 7.91 Å", "energy_meV_per_magnetic_atom": -0.3}, {"order": "parallel spins", "energy_meV_per_magnetic_atom": 0}]}, "ground_state": {"method": "r²SCAN", "program": "dft", "energy_above_hull_meV_per_atom": 0}, "notes_on_the_results": {"notes": ["By their coarse meshes of k-points, the list's energies can be several meV off.", "Spins are opposed in half of the Cu–Cu pairs at 4.82 Å and in all at 5.15 Å.", "No state is clearly lower than this one, of those found from 11 collinear starts. The list's distances and energies, per Cu, are from rougher runs with fewer k-points, on the structure relaxed from parallel spins. With the full k-points, and relaxed only where that promised a gain, this state lies 8.3 meV per Cu below parallel spins. The list leaves out further states, from −0.3 up.", "Without a U, the gap in r²SCAN of a compound with moments on an open d shell can be several times too narrow."]}}